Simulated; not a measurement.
{"formula": "CrMnCuAu", "space_group": "I-4m2", "property": "relaxed structure and formation energy", "method": {"name": "r²SCAN", "program": "our DFT code", "known_error": "On magnetic metals in our tests, it missed measured formation enthalpies by 0.08 eV per atom and volumes by 2% on average. Its competing phases and elements may have used any of our builds. Put on one zero, their energies agreed within 0.13 meV per atom in nine of ten, but about one magnetic run in fifty ended in another state."}, "notes": ["A learned potential took the relaxation's first steps, and DFT finished it. No distortion of lower symmetry was looked for, except any that an order of spins or orbitals brings, so the crystal may be unstable against one.", "The values with spin–orbit coupling rest on a further run, with no atom moved and the spins started along c. All the others leave it out. In our tests on six compounds, our DFT code and VASP differed by 0.01 eV per atom on average in the coupling's effect on the formation energy.", "The hull is built from a list of measured and predicted phases of these elements, in the same method. Most of those were relaxed by a learned potential and then loosely by DFT, which in a few left the potential's cell as it was.", "In our tests the cohesive energies of 22 transition metals missed by 0.4 eV per atom on average, and a compound carries its elements' errors in proportion.", "The states at the Fermi level are averaged over about 0.1 eV.", "Our list of phases has no other structure of this formula, so none was compared.", "r²SCAN puts the magnetic metals Cr, Fe and Co too low in energy beside many of their compounds, so one that has been made can seem unstable, most of all where that element is among its competing phases. In our tests, the formation energies of CoSb, Co₂P, Zr₂Co, HfCo₂, FeGe, FeSi and Cr₃Si lay about 0.1 to 0.2 eV per atom above measured ones, but those of Pt's alloys with Cr or Fe (CrPt₃, FePt, FePt₃ and Fe₃Pt) lay about as far below.", "r²SCAN can give a metal moments that are too large, or that the real one lacks, and can choose the wrong order."], "structure": {"cell": {"a": 3.873, "c": 7.759}, "sites": [["Cr", "2a", 0, 0, 0], ["Mn", "2c", 0, 0.5, 0.25], ["Cu", "2d", 0, 0.5, 0.75], ["Au", "2b", 0, 0, 0.5]], "relaxed_in": "r²SCAN", "before_relaxation": {"source": "a calculated one from the Alexandria database", "space_group": "I-4m2", "cell": {"a": 3.849, "c": 7.8}, "sites": [["Cr", "2a", 0, 0, 0], ["Mn", "2c", 0, 0.5, 0.25], ["Cu", "2d", 0, 0.5, 0.75], ["Au", "2b", 0, 0, 0.5]]}}, "values": {"formation_energy_eV_per_atom": -0.133, "energy_above_hull_meV_per_atom": 39, "cohesive_energy_eV_per_atom": 3.64, "band_gap_eV": 0.0, "states_at_fermi_level_per_eV_per_atom": 0.42, "unenhanced_sommerfeld_coefficient_mJ_per_K2_per_mol_of_atoms": 0.99, "density_g_per_cm3": 10.48, "volume_Å3_per_atom": 14.55, "magnetic_order": "ferrimagnetic", "kind_of_order_is_decided_in_this_method": true, "net_moment_μB_per_formula_unit": 0.16, "formation_energy_with_spin_orbit_eV_per_atom": -0.152, "band_gap_with_spin_orbit_eV": 0.0, "states_at_fermi_level_with_spin_orbit_per_eV_per_atom": 0.42, "dimensions_of_bonding": 3, "is_polar": false, "nearest_neighbours_Å": {"Cr–Au": 2.74, "Mn–Cu": 2.74}, "neighbours": {"Cr": "4 Au at 2.74 Å, 4 Mn at 2.74 Å and 4 Cu at 2.74 Å [cuboctahedron]", "Mn": "4 Cu at 2.74 Å, 4 Cr at 2.74 Å and 4 Au at 2.74 Å [cuboctahedron]", "Cu": "4 Mn at 2.74 Å, 4 Cr at 2.74 Å and 4 Au at 2.74 Å [cuboctahedron]", "Au": "4 Cr at 2.74 Å, 4 Mn at 2.74 Å and 4 Cu at 2.74 Å [cuboctahedron]"}, "shortest_distances_of_other_pairs_Å": {"Cr–Cr": 3.87, "Mn–Mn": 3.87, "Cu–Cu": 3.87, "Au–Au": 3.87}, "lowest_mixture_of_other_formulas": [{"formula": "MnAu", "space_group": "P4/mmm", "share_of_atoms": 0.5, "formation_energy_eV_per_atom": -0.345, "structure_is_from": "the Materials Project"}, {"formula": "Cr", "share_of_atoms": 0.25}, {"formula": "Cu", "share_of_atoms": 0.25}], "energy_above_that_mixture_meV_per_atom": 39}, "notes_on_the_results": {"notes": ["The formation energy is relative to antiferromagnetic bcc Cr, antiferromagnetic δ-Mn (lower in r²SCAN than its usual form), fcc Cu and fcc Au."]}, "run_times": {"relaxation_and_ground_state": ["The learned potential PET-OMat, first guess at the structure, which DFT may not use (4 atoms): 8 s on 4 vCPUs (AMD EPYC).", "Our DFT code, r²SCAN single point, 7 runs (spin-polarised): from 7 s (4 atoms, 147 k-points) to 33 s (8 atoms, 300 k-points, light settings) on 4 vCPUs (AMD EPYC), summing to 2.3 min.", "Our DFT code, r²SCAN single point, 3 runs (16 atoms, 150 k-points, spin-polarised, light settings): 15 to 18 s each on 16 vCPUs (AMD EPYC), summing to 48 s.", "Our DFT code, r²SCAN relaxation, 2 runs (4 atoms, spin-polarised, 5 steps): 18 s (600 k-points) and 23 s (800 k-points) on 4 vCPUs (AMD EPYC).", "Our DFT code, r²SCAN relaxation, 3 runs (spin-polarised): from 15 s to 28 s (both of those: 4 atoms, 3,456 k-points, 5 steps) on 16 vCPUs (AMD EPYC), summing to 64 s.", "Our DFT code, r²SCAN single point with band energies (4 atoms, 3,456 k-points, bands at 301 k-points, spin-polarised): 18 s on 16 vCPUs (AMD EPYC).", "Our DFT code, r²SCAN single point with density of states (4 atoms, 15×15×15 k-mesh, spin-polarised): 20 s on 16 vCPUs (AMD EPYC).", "Our DFT code, r²SCAN+SOC single point with density of states (4 atoms, 15×15×15 k-mesh): 36 s on 16 vCPUs (AMD EPYC).", "Together these used 62 vCPU-minutes."]}}